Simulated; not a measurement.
{"formula": "MoB3", "space_group": "R-3m", "property": "phonon-limited electrical resistivity", "method": {"name": "Harmonic phonons and their coupling to the electrons by linear response in r²SCAN, without spin–orbit coupling, and then the Boltzmann equation, whose result our own script scales to the converged plasma energy", "program": "dft", "known_error": "In our tests it gave 0.35 to 1.6 times the measured resistivities of 37 compounds, and typically 0.85 times."}, "notes": ["The mesh of phonons stands for a supercell 13 Å wide. The electrons' smearing of 0.4 eV, with which the phonons were calculated, can hide a weak charge-density wave. For the sums over the Fermi surface, the phonons and their coupling were interpolated onto a much denser mesh.", "The resistivity that is given without an axis is the inverse of the conductivity's mean over directions, the mean free path is a mean too, and the plasma energy a root mean square.", "In our tests on 20 superconductors, λ in r²SCAN was typically 1.5 times the value inferred from experiment."], "structure": {"cell": {"a": 5.205, "c": 9.353}, "sites": [["Mo", "6c", 0, 0, 0.1647], ["B", "18f", 0.3349, 0, 0]], "relaxed_in": "r²SCAN", "starting_structure": "a calculated one from the Materials Project"}, "values": {"resistivity_300K_microohm_cm": 19, "resistivity_by_axis_300K_microohm_cm": {"a": 19, "c": 19}, "resistivity_rise_300K_percent_per_K": 0.54, "resistivity_77K_microohm_cm": 0.91, "resistivity_of_8nm_wire_along_best_of_three_axes_300K_microohm_cm": 55, "current_weighted_mean_free_path_300K_nm": 18, "drude_lifetime_300K_fs": 28, "electronic_thermal_conductivity_by_wiedemann_franz_300K_W_per_m_K": 38, "plasma_energy_eV": 3.0, "plasma_energy_by_axis_eV": {"a": 3.0, "c": 3.1}, "root_mean_square_fermi_speed_1e6_m_per_s": 0.53, "states_of_both_spins_at_fermi_level_per_eV_per_atom": 0.11, "electron_phonon_coupling_lambda": 0.24, "transport_electron_phonon_coupling": 0.24, "phonon_energy_below_which_half_of_the_transport_coupling_lies_meV": 56, "phonon_energy_below_which_half_of_the_resistivity_at_77K_lies_meV": 28}, "ground_state": {"method": "r²SCAN", "program": "dft", "energy_above_hull_meV_per_atom": 2, "magnetic_order": "none"}, "notes_on_the_results": {"notes": ["In μΩ cm, the resistivity is 1207 times the transport coupling, λ_tr, over the square of the plasma energy in eV, times 0.66 for how fully 300 K excites the phonons, and times 0.90 for the rest: the current favours the states that scatter least, and the bands change within kT of the Fermi level. The rise with temperature and the value at 77 K are by Ziman's formula, which at 77 K lay 10 to 80% above the full Boltzmann equation in our tests.", "The wire is a square one along c, the best of three directions at right angles, whose walls scatter every electron diffusely. Wires in other directions may differ: in our two tests on cubic metals, they gave up to 7% more in NiAl, and about twice as much in ReO₃.", "The mean free path isn't scaled to the converged plasma energy, and its convergence with the mesh for the Fermi surface wasn't checked. With an eighth of the points on the mesh for the Fermi surface, the resistivity comes out 2% higher, and changes by up to 3% along single directions, and the wire's differs by 6%. The density of states on the mesh for the Fermi surface is 4% below the converged one, so λ is probably about as much too low. The figure that is given for the states at the Fermi level is the converged one, and not the mesh's. The phonons' own mesh wasn't refined. The phonons were calculated directly at none of the wavevectors that would double the primitive cell, so an instability there could be missed."]}, "run_times": {"this_property": ["r²SCAN single point, 2 runs (8 atoms): 7 s (175 k-points) and 10 s (1,350 k-points) on 4 vCPUs.", "r²SCAN relaxation (8 atoms, 576 k-points, 2 steps): 5 s on 4 vCPUs (Intel Xeon 6975P-C).", "r²SCAN DFPT electron–phonon coupling with its ground state, Boltzmann resistivity and Eliashberg equations (8 atoms, 9×9×9 k-mesh, 3×3×3 q-mesh, 20×20×20 fine k- and q-mesh): 17 min on 60 vCPUs (AMD EPYC).", "Together these used 17 vCPU-hours."]}}